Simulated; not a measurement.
{"formula": "Hf3Co2RhGa3", "space_group": "P-62m", "property": "Bader charges", "method": {"name": "r²SCAN, with Bader's analysis of the density", "program": "our DFT code", "known_error": "In our tests on over 100 crystals, our DFT code's and VASP's mean charges of an element differed by 0.01 e in the median, and by about 0.3 e at most, in perchlorates, where our DFT code's match a calculation with all the electrons."}, "notes": ["A Bader charge is not an oxidation state: in a salt it's usually smaller, and in an alloy it also counts how the atoms share the space.", "Our own script averages the atoms' charges, and gives any maximum of the density on a bond between two like atoms of a non-metal or metalloid to those atoms.", "Electrons between the atoms, as in an electride, count as an atom's unless the density has a maximum there.", "The values leave out spin–orbit coupling.", "The remaining notes are on the crystal's structure and ground state.", "r²SCAN puts the magnetic metals Cr, Fe and Co too low in energy beside many of their compounds, so one that has been made can seem unstable, most of all where that element is among its competing phases.", "r²SCAN can give a metal moments that are too large, or that the real one lacks, and can choose the wrong order."], "values": {"mean_charges_e": {"Hf": 1.55, "Co": -1.28, "Rh": -1.23, "Ga": -0.29}, "mean_basin_volumes_Å3": {"Hf": 13.8, "Co": 16.9, "Rh": 18.9, "Ga": 15.5}}, "structure": {"cell": {"a": 7.038, "c": 3.276}, "sites": [["Hf", "3f", 0.3992, 0, 0], ["Co", "2d", "1/3", "2/3", 0.5], ["Rh", "1a", 0, 0, 0], ["Ga", "3g", 0.722, 0, 0.5]], "relaxed_in": "r²SCAN", "starting_structure": "a calculated one from the Open Quantum Materials Database"}, "ground_state": {"method": "r²SCAN", "program": "our DFT code", "energy_above_hull_meV_per_atom": 5, "magnetic_order": "antiferromagnetic"}, "run_times": {"this_property": ["Our DFT code, r²SCAN single point with Bader charges (9 atoms, 735 k-points, spin-polarised): 58 s on 16 vCPUs (AMD EPYC)."]}}